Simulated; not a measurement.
{"formula": "RbAl(NH2)4", "space_group": "P4/n", "property": "band gap", "method": {"name": "HSE06, without phonons or spin–orbit coupling, but for the values that name the coupling", "program": "dft"}, "structure": {"origin_choice": 2, "cell": {"a": 7.181, "c": 5.164}, "sites": [["Rb", "2c", 0.25, 0.25, 0.232], ["Al", "2a", 0.25, 0.75, 0], ["N", "8g", 0.0788, 0.6523, 0.2308], ["H", "8g", 0.0381, 0.4236, 0.8008], ["H", "8g", 0.0665, 0.7141, 0.4066]], "relaxed_in": "r²SCAN+rVV10", "starting_structure": "a measured one from the Crystallography Open Database"}, "values": {"band_gap_eV": 4.79, "gap_type": "direct", "valence_top_at": "Γ", "conduction_bottom_at": "Γ", "least_direct_gap_eV": 4.79, "band_gap_with_spin_orbit_eV": 4.79}, "ground_state": {"method": "r²SCAN+rVV10", "program": "dft", "energy_above_hull_meV_per_atom": 0, "band_gap_eV": 3.82, "magnetic_order": "none"}, "notes_on_the_results": {"notes": ["Spin–orbit coupling doesn't change the gap in r²SCAN on this structure, and so is taken not to change HSE06's.", "The remaining notes are on the crystal's structure and ground state.", "Its volume ends 10% smaller than in the measured structure from which it began. The calculation leaves out thermal and zero-point expansion."], "on_the_method": {"known_error": "In our tests on crystals other than halides to which it gave 4 to 6 eV, HSE06 missed 14 measured band gaps by 0.4 eV on average, nearly always too narrow, and 28 edges of absorption by as much, either way."}}, "run_times": {"this_property": ["HSE06 single point with band energies (28 atoms, 36 k-points, bands at 5 k-points): 19 s on 16 vCPUs (AMD EPYC).", "r²SCAN single point (28 atoms, 48 k-points): 7 s on 4 vCPUs (AMD EPYC).", "r²SCAN single point (28 atoms, 144 k-points): 6 s on 16 vCPUs (AMD EPYC).", "r²SCAN single point with band energies (28 atoms, 48 k-points, bands at 58 k-points): 8 s on 16 vCPUs (AMD EPYC).", "r²SCAN single point with band energies (28 atoms, 48 k-points, bands at 8 k-points): 8 s on 4 vCPUs (AMD EPYC).", "r²SCAN+SOC single point with band energies (28 atoms, 48 k-points, with a search for the band edges over many further k-points): 12 s on 16 vCPUs (AMD EPYC).", "Together these used 13 vCPU-minutes.", "Of these, the runs added for a study of the band edges with spin–orbit coupling (methods run: r²SCAN, r²SCAN+SOC) used 7.9 vCPU-minutes.", "A calculation may also rest on runs that weren't added for it."]}}